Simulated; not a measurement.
{"formula": "Cu7PSe6", "space_group": "P2_13", "property": "spin–orbit splittings at the band edges", "method": {"name": "r²SCAN with spin–orbit coupling", "program": "dft", "known_error": "In our tests on 11 semiconductors with no atom heavier than tellurium, r²SCAN's split-off energies were typically 5% under the measured ones (in Carrier and Wei, arXiv:cond-mat/0403409), while its gaps are usually too narrow, and its spin splittings have had only one test against measurement (Sakano et al., arXiv:1205.3005)."}, "notes": ["The bands, and so the gap, were made self-consistent with spin–orbit coupling, with no atom moved.", "Coordinates of k are in the reciprocal axes of the conventional cell.", "The remaining notes are on the crystal's structure and ground state.", "r²SCAN puts Cu's and Ag's filled d levels too high, so such a compound's gap is typically 0.6 to 1.1 eV too narrow, and can close."], "values": {"r²SCAN_gap_without_the_coupling_eV": 0.34, "r²SCAN_gap_with_the_coupling_eV": 0.31, "valence_top_at": "near k = (0.04, 0, 0)", "conduction_bottom_at": "Γ", "valence_spin_splitting_meV": 6, "conduction_spin_splitting_meV": 0, "conduction_spin_splitting_coefficient_α_eV_Å": "under 0.05"}, "structure": {"cell": {"a": 10.069}, "sites": [["Cu", "4a", 0.1, 0.1, 0.1], ["Cu", "12b", 0.0237, 0.3532, 0.3214], ["Cu", "12b", 0.03, 0.774, 0.7493], ["P", "4a", 0.4932, 0.4932, 0.4932], ["Se", "4a", 0.2326, 0.2326, 0.2326], ["Se", "4a", 0.6215, 0.6215, 0.6215], ["Se", "4a", 0.9708, 0.9708, 0.9708], ["Se", "12b", 0.1191, 0.1223, 0.6444]], "relaxed_in": "r²SCAN", "starting_structure": "a calculated one from the Open Quantum Materials Database"}, "ground_state": {"method": "r²SCAN", "program": "dft", "energy_above_hull_meV_per_atom": 79, "magnetic_order": "none"}, "notes_on_the_results": {"notes": ["Without the coupling, the valence edge at Γ is a threefold level. With it, the second pair of levels there lies under 1 meV lower than the first, and the third 87 meV lower. The closest fit to one threefold level has a split-off energy of 87 meV. That doesn't count as a value, since without the coupling another level lies only 151 meV beyond it, and may be among those pairs.", "Without the coupling, the conduction edge isn't a threefold level that lies clear of the other bands, so it gets no split-off energy.", "Spins at the valence edge: the band's two branches lie 6.1 meV apart. The edge lies 0.026 Å⁻¹ from Γ, where time reversal makes them meet, and 1.4 meV higher than the band there. At Γ the level is fourfold, or nearly, so no one linear coefficient describes it. In the directions that were tried, a step of 0.004 Å⁻¹ parts the two levels nearest the gap as an α of up to 0.07 eV Å would, which doesn't count.", "Spins at the conduction edge: the band's two branches lie within 1 meV of each other. Near Γ they have no splitting that is linear in k, or one with a coefficient under 0.05 eV Å. The fit gives about 0.007, which is too small to be resolved here.", "The remaining notes are on the crystal's structure and ground state.", "Another structure of this formula, a measured one (COD 2102192) in space group Pna2_1, lies 13 meV per atom below the crystal."]}, "run_times": {"this_property": ["r²SCAN+SOC single point with band energies (56 atoms, 3×3×3 k-mesh, with a search for the band edges over many further k-points): 22 min on 16 vCPUs (Intel Xeon)."]}}